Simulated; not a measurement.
{"formula": "MgCd3Te4", "space_group": "Amm2", "property": "lattice thermal conductivity", "of": {"temperature_K": 300}, "method": {"name": "the phonons' Boltzmann equation with three-phonon, four-phonon and isotope scattering, and wave-like tunnelling between branches, on forces from r²SCAN+rVV10", "program": "The DFT code, phono3py 4.13 and FourPhonon 1.3, with our own scripts for the force constants", "known_error": "In our test of r²SCAN near 300 K on 44 crystals that are bonded in three dimensions, it lay typically 13% above single crystals' measured values and 50% above polycrystals', and one in ten was off by a factor of 2."}, "notes": ["Mg and Cd are ordered here on sites with like surroundings, over which a real sample may mix them at random. The conductivity is the ordered model's. Scattering by disorder is left out, so the disordered alloy's may be several times lower, above all where it mixes unlike masses.", "The conductivity is a mean over directions, for the perfect lattice as it is at 0 K, whether or not that survives to this temperature.", "The force constants were fitted to the forces in 178 randomly displaced supercells, with Born charges found by perturbation theory with r²SCAN.", "The strongest bonds set the cubic forces' share, which says little of a loosely held atom.", "The carriers' medians are weighted by the heat that each mode carries, and that of the free path needn't be the product of the other two. These medians follow whichever modes still carry the heat, so more scattering can raise them.", "Branches are counted from the lowest at each wavevector.", "The phonons' mesh has 1,530 wavevectors, and a listed mode's share of the heat is that of all its equivalent wavevectors together. The modes nearest Γ also stand for the longer waves that the mesh misses, so their shares, and those of the lowest frequencies, depend on the mesh. The four-phonon rates are sampled at random, so the lifetime and share of a mode that is scattered mostly that way can be far off.", "Tunnelling between branches is in the conductivity, and is left out of the shares of the heat and of the medians. Tunnelling isn't calculated again for any figure in grains, with one isotope or without four-phonon scattering.", "The grains' walls are taken to scatter every phonon.", "Wavevectors q are in the reciprocal axes of the conventional cell.", "The values leave out spin–orbit coupling.", "The remaining notes are on the crystal's structure and ground state.", "The gap in r²SCAN+rVV10 is typically 20 to 30% too narrow, by our tests.", "With spin–orbit coupling a gap in r²SCAN+rVV10 is usually too narrow, so it needn't be nearer the real one than the gap without."], "values": {"conductivity_W_per_m_K": 4.0, "conductivity_by_axis_W_per_m_K": {"a": 4.2, "b": 3.8, "c": 3.9}, "isotopically_pure_conductivity_W_per_m_K": 4.0, "conductivity_in_100_nm_grains_W_per_m_K": 2.0, "lattice_thermal_diffusivity_mm2_per_s": 3.4, "isochoric_heat_capacity_MJ_per_m3_K": 1.17, "heat_carriers": {"median_free_path_nm": 120, "median_speed_km_per_s": 1.6, "median_lifetime_ps": 76, "percent_of_heat_capacity_that_carries_half_the_heat": 0.9}, "frequency_below_which_heat_is_carried_cm-1": {"50%": 23, "90%": 55}, "percent_of_heat_by_frequency_cm-1": {"0 to 10": 11, "10 to 20": 29, "20 to 30": 29, "30 to 40": 12, "40 to 50": 6, "50 to 60": 5, "60 to 70": 2, "70 to 80": 1, "80 to 90": 1, "over 90": 4}, "percent_of_heat_by_branch": {"1": 26, "2": 29, "3": 18, "4": 3, "5": 3, "6": 4, "7 to 24": 18}, "modes_that_carry_the_most_heat": [{"branch": 3, "at": "q = (0, 1/9, 1/5)", "equivalent_wavevectors": 4, "frequency_cm-1": 23, "speed_km_per_s": 3.4, "lifetime_ps": 140, "percent_of_heat": 2.9}, {"branch": 3, "at": "q = (1/17, 0, 0)", "equivalent_wavevectors": 2, "frequency_cm-1": 15, "speed_km_per_s": 3.3, "lifetime_ps": 240, "percent_of_heat": 2.4}, {"branch": 3, "at": "q = (0, 1/9, 0)", "equivalent_wavevectors": 2, "frequency_cm-1": 13, "speed_km_per_s": 3.2, "lifetime_ps": 250, "percent_of_heat": 2.1}, {"branch": 3, "at": "q = (1/17, 1/9, 1/5)", "equivalent_wavevectors": 8, "frequency_cm-1": 26, "speed_km_per_s": 3.0, "lifetime_ps": 76, "percent_of_heat": 2.1}, {"branch": 3, "at": "q = (0, 0, 1/5)", "equivalent_wavevectors": 2, "frequency_cm-1": 16, "speed_km_per_s": 3.1, "lifetime_ps": 150, "percent_of_heat": 1.6}, {"branch": 2, "at": "q = (0, 0, 1/5)", "equivalent_wavevectors": 2, "frequency_cm-1": 9, "speed_km_per_s": 1.8, "lifetime_ps": 440, "percent_of_heat": 1.6}, {"branch": 3, "at": "q = (1/17, 0, 1/5)", "equivalent_wavevectors": 4, "frequency_cm-1": 23, "speed_km_per_s": 3.4, "lifetime_ps": 70, "percent_of_heat": 1.4}, {"branch": 2, "at": "q = (1/17, 1/9, 0)", "equivalent_wavevectors": 4, "frequency_cm-1": 10, "speed_km_per_s": 1.7, "lifetime_ps": 340, "percent_of_heat": 1.4}], "heat_capacity_weighted_anharmonic_linewidth_percent_of_frequency": 1.9, "cubic_forces_at_classical_thermal_displacements_percent_of_harmonic": 24, "four_phonon_percent_of_heat_carrying_phonons_scattering": 31, "tunnelling_percent_of_conductivity": 2}, "structure": {"cell": {"a": 4.596, "b": 9.184, "c": 12.992}, "sites": [["Mg", "2a", 0, 0, 0], ["Cd", "2a", 0, 0, 0.498], ["Cd", "4e", 0.5, 0.2488, 0.249], ["Te", "2b", 0.5, 0, 0.1212], ["Te", "2b", 0.5, 0, 0.6239], ["Te", "4d", 0, 0.247, 0.8752]], "relaxed_in": "r²SCAN+rVV10", "starting_structure": "a calculated one, made by putting other elements into a structure from the Materials Project or the Crystallography Open Database and relaxing it with the learned potential PET-OMat"}, "ground_state": {"method": "r²SCAN+rVV10", "program": "dft", "energy_above_hull_meV_per_atom": 2, "magnetic_order": "none"}, "notes_on_the_results": {"notes": ["The conductivity would be 57% higher without four-phonon scattering, and 1% lower in the relaxation-time approximation.", "Our own correction for the longest sound waves, which phono3py's mesh samples poorly, gives 11% of the conductivity.", "A separate calculation of its harmonic spectrum, by frozen waves, found no imaginary mode at its own wavevectors."]}, "run_times": {"this_property": ["Drawing of randomly displaced supercells: 1 s on 4 vCPUs (Intel Xeon).", "r²SCAN+rVV10 single point, 118 runs: from 8 s (40 atoms, 4 k-points) to 26 s (40 atoms, 12 k-points) on 16 vCPUs (AMD EPYC), summing to 26 min.", "r²SCAN+rVV10 single point, 64 runs: from 11 s (24 atoms, 2×2×2 k-mesh) to 32 s (32 atoms, 4 k-points) on 4 vCPUs (AMD EPYC), summing to 22 min.", "r²SCAN DFPT permittivity and Born charges with their ground state (8 atoms, 54 k-points, 250-point k-mesh for the density and further k-points of its own for the field's response): 83 s on 16 vCPUs (AMD EPYC).", "phono3py and FourPhonon, phonon Boltzmann transport with three-phonon scattering and randomly sampled four-phonon processes, after a fit of force constants to given forces (8 atoms, 1,530 three-phonon q-points): 2.9 min on 16 vCPUs (AMD EPYC).", "Together these used 9.7 vCPU-hours."]}}